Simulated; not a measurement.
{"formula": "ScMg5In2", "space_group": "Amm2", "property": "relaxed structure and formation energy", "method": {"name": "r²SCAN", "program": "dft", "known_error": "On alloys and other crystals with few anions or none in our tests, it missed measured formation enthalpies by 0.05 eV per atom and volumes by 1.5% on average. Its competing phases and elements may have used any of our builds. Put on one zero, their energies agreed within 0.13 meV per atom in nine of ten, but about one magnetic run in fifty ended in another state."}, "notes": ["A learned potential took the relaxation's first steps, and DFT finished it. No distortion of lower symmetry was looked for, except any that an order of spins or orbitals brings, so the crystal may be unstable against one.", "The hull is built from a list of measured and predicted phases of these elements, in the same method. Most of those were relaxed by a learned potential and then loosely by DFT, which in a few left the potential's cell as it was.", "In our tests the cohesive energies of 22 transition metals missed by 0.4 eV per atom on average, and a compound carries its elements' errors in proportion.", "The states at the Fermi level are averaged over about 0.1 eV.", "A label such as Mg1 counts that element's sites, in the structure's order.", "The formation energy is relative to hcp Sc (ferromagnetic in r²SCAN, unlike the real metal; the moments lower that metal by about 40 meV per Sc atom), hcp Mg and tetragonal In.", "Our list of phases has no other structure of this formula, so none was compared."], "structure": {"cell": {"a": 5.013, "b": 6.213, "c": 11.36}, "sites": [["Sc", "2a", 0, 0, 0], ["Mg", "2b", 0.5, 0, 0.3535], ["Mg", "4d", 0, 0.2464, 0.2555], ["Mg", "4e", 0.5, 0.2465, 0.1015], ["In", "2a", 0, 0, 0.512], ["In", "2b", 0.5, 0, 0.8481]], "relaxed_in": "r²SCAN", "before_relaxation": {"source": "a calculated one from the Open Quantum Materials Database", "space_group": "Amm2", "cell": {"a": 5.053, "b": 6.27, "c": 11.315}, "sites": [["Sc", "2a", 0, 0, 0], ["Mg", "2b", 0.5, 0, 0.3462], ["Mg", "4d", 0, 0.247, 0.2533], ["Mg", "4e", 0.5, 0.2473, 0.0973], ["In", "2a", 0, 0, 0.5082], ["In", "2b", 0.5, 0, 0.8465]]}}, "values": {"formation_energy_eV_per_atom": -0.182, "energy_above_hull_meV_per_atom": 38, "cohesive_energy_eV_per_atom": 2.35, "band_gap_eV": 0.0, "states_at_fermi_level_per_eV_per_atom": 0.42, "unenhanced_sommerfeld_coefficient_mJ_per_K2_per_mol_of_atoms": 0.99, "density_g_per_cm3": 3.72, "volume_Å3_per_atom": 22.11, "magnetic_order": "none", "dimensions_of_bonding": 3, "is_polar": true, "nearest_neighbours_Å": {"Sc–In": 3.04, "Mg–Mg": 3.06, "Mg–In": 3.09}, "neighbours": {"Sc": "4 In (2 at 3.04 and 2 at 3.11 Å) and 8 Mg (4 at 3.16, 2 at 3.19 and 2 at 3.28 Å) [anticuboctahedron]", "Mg1": "4 In (2 at 3.09 and 2 at 3.11 Å) and 8 Mg (4 at 3.14, 2 at 3.23 and 2 at 3.25 Å) [anticuboctahedron]", "Mg2": "6 Mg (3 at 3.06, 2 at 3.14 and 1 at 3.15 Å), 4 In (2 at 3.14, 1 at 3.18 and 1 at 3.29 Å) and 2 Sc at 3.19 and 3.28 Å [anticuboctahedron]", "Mg3": "6 Mg at 3.06 to 3.25 Å, 4 In (2 at 3.13, 1 at 3.21 and 1 at 3.26 Å) and 2 Sc at 3.16 Å [anticuboctahedron]", "In1": "10 Mg at 3.09 to 3.29 Å and 2 Sc at 3.11 Å [anticuboctahedron]", "In2": "2 Sc at 3.04 Å and 10 Mg at 3.11 to 3.26 Å [anticuboctahedron]"}, "lowest_mixture_of_other_formulas": [{"formula": "ScMgIn2", "space_group": "P4/mmm", "share_of_atoms": 0.5, "formation_energy_eV_per_atom": -0.439, "structure_is_from": "Alexandria"}, {"formula": "Mg", "share_of_atoms": 0.5}], "energy_above_that_mixture_meV_per_atom": 38}, "notes_on_the_results": {"notes": ["No lower state came from starting with parallel or opposed spins."]}, "run_times": {"relaxation_and_ground_state": ["The learned potential PET-MAD, first guess at the structure, which DFT may not use (8 atoms): 11 s on 4 vCPUs (AMD EPYC).", "r²SCAN single point, 7 runs (8 atoms): from 10 s (192 k-points, light settings) to 21 s (504 k-points) on 4 vCPUs (AMD EPYC), summing to 1.8 min.", "r²SCAN single point, 4 runs (16 atoms, spin-polarised, light settings): from 12 s (96 k-points) to 15 s (126 k-points) on 16 vCPUs (AMD EPYC), summing to 53 s.", "r²SCAN relaxation, 2 runs (8 atoms, 4 steps): 10 s (252 k-points) and 14 s (504 k-points) on 16 vCPUs (AMD EPYC).", "r²SCAN single point with band energies (8 atoms, 280 k-points, bands at 211 k-points): 21 s on 16 vCPUs (AMD EPYC).", "Together these used 34 vCPU-minutes."]}}